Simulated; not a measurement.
{"formula": "Pu2ClF6", "space_group": "Immm", "property": "orbital make-up of the electronic states", "method": {"name": "r²SCAN+U (U = 1 eV on Pu), with Löwdin's projections of the states", "program": "dft", "known_error": "We haven't tested it with a U on an f shell, and without a U another choice of orbitals often changes a share by 10 to 60% of itself, and typically moves a centre by 0.1 eV, or by 0.3 for an early metal's d and 0.7 for a metal's p."}, "notes": ["The DFT code projects the states on free atoms' orbitals, made orthogonal by Löwdin's method, and our own script averages over energy, so counts and shares are approximate.", "A shell's centre is the mean energy of the middle 80% of its filled states, over all its element's atoms, and its marks are the means around their 10% and 90% points. Its count includes its share of the bonds, so a formally empty shell has one too.", "What a shell has below the lowest energy that is counted, as in the 2s bands of N, O and F, is left out, so its count can be short.", "Energies are from the Fermi level, and states are counted down to −12 eV. A shell may have gaps between its marks, so its centre is a mean and needn't be a level. Weight in a distant band can pull a mark far out, and the centre too.", "The U lowers the filled states of the shell that it acts on and raises the empty ones, so these figures depend on its size.", "In reality the 5f states of Pu are much changed by spin–orbit coupling and by correlation, which are left out, so their figures are only a rough guide.", "Densities of states are of both spins, and are converged to about 5%, except beside narrow peaks and in dips. Those at the Fermi level are averaged over about 0.1 eV, so beside a steep edge they take in its tail.", "The rest of the states lies in shells that aren't named, such as most elements' outer s, or in no orbital, as between the atoms. Most metals' empty p shells aren't projected on, so their neighbours' counts and shares take in part of that weight.", "The d shell of Pu is wide enough to take in part of the neighbours' states, so its weight in the filled states and at the Fermi level can be too high.", "The remaining notes are on the crystal's structure and ground state.", "r²SCAN+U can choose the wrong magnetic order, or give one to a crystal that really has none."], "caution": "The crystal's structure or ground state is in some doubt; see the notes after the results.", "structure": {"cell": {"a": 4.11, "b": 7.22, "c": 9.284}, "sites": [["Pu", "4i", 0, 0, 0.2919], ["Cl", "2a", 0, 0, 0], ["F", "4h", 0, 0.1682, 0.5], ["F", "8l", 0, 0.3328, 0.2164]], "relaxed_in": "r²SCAN+U (U = 1 eV on Pu)", "starting_structure": "a calculated one from the Alexandria database"}, "values": {"filled_shells": {"Pu 6d": {"electrons_per_atom": 1.0, "centre_eV": -5.61, "lower_mark_eV": -6.9, "upper_mark_eV": -3.1}, "Pu 5f": {"electrons_per_atom": 4.8, "centre_eV": -2.17, "lower_mark_eV": -4.4, "upper_mark_eV": -0.7}, "Cl 3p": {"electrons_per_atom": 5.3, "centre_eV": -2.56, "lower_mark_eV": -4.3, "upper_mark_eV": -1.8}, "F 2p": {"electrons_per_atom": 5.5, "centre_eV": -5.06, "lower_mark_eV": -6.6, "upper_mark_eV": -3.9}}, "states_at_the_fermi_level_per_eV_per_atom": 0.67, "mean_states_per_eV_per_atom_in_ranges_from_the_fermi_level": {"−1.5 to 0 eV": 0.16, "−0.3 to 0 eV": 0.37, "0 to 0.3 eV": 0.37, "0 to 1.5 eV": 0.37}, "shares_at_the_fermi_level_percent": {"Pu 5f": 92, "F 2p": 4, "Cl 3p": 2, "the rest": 1}, "states_at_the_fermi_level_per_eV_per_atom_of_its_element": {"Pu 6d": 0.014, "Pu 5f": 2.75, "Cl 3p": 0.15, "F 2p": 0.039}}, "ground_state": {"method": "r²SCAN+U", "program": "dft", "energy_above_hull_meV_per_atom": 25, "magnetic_order": "ferromagnetic", "kind_of_order_is_decided_in_this_method": false}, "notes_on_the_results": {"notes": ["Within 1.5 eV of the Fermi level the density of states, per eV and atom and averaged over about 0.1 eV, is highest (1.16) at +0.90 eV. It stays above half of that from +0.78 to +1.08 eV. Unaveraged, it is under 0.002, as in a gap or a very light band, from about −1.13 to −0.18 eV.", "The remaining notes are on the crystal's structure and ground state.", "The ground state's moments on plutonium are the spins alone, without the orbital moments that spin–orbit coupling brings. The real moments on plutonium, and their order, may be quite different, or they may vanish.", "The magnetic order is undecided, since the lowest states are too close to rank with confidence.", "An order of the f orbitals shifts atoms by up to 0.05 Å, which is averaged out in the structure that is given.", "The electrons with a U may settle in several states, and this is the lowest that a search found in this cell.", "The crystal comes out as a metal with its U, which suits insulators: a U favours moments, and an order of charges or orbitals that would open a gap can be missed."]}, "run_times": {"this_property": ["r²SCAN+U single point with density of states (9 atoms, 10×10×10 k-mesh, 18×18×18 k-mesh for the density of states, spin-polarised): 4.1 min on 16 vCPUs (Intel Xeon)."]}}